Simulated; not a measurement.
{"step": "AlH2(N(CH3)2)* → AlH2* + N(CH3)2*", "face": "NiAl(110)", "about": "Part of a network of reactions for the thermal atomic layer deposition of NiAl on itself. The slab was cut from the crystal at rev-vdW-DF2's lattice (a = 2.881 Å), and is 6.2 Å thick, with its lowest 50% of atoms held and Al and Ni outermost. In rev-vdW-DF2 it had the lowest surface energy of 8 endings of 5 low-index faces that aren't polar, each in its smallest cell, at chemical potentials midway between those of the film's equilibria with its two neighbouring solids. In rev-vdW-DF2's tests of this slab with Cl, CO and an adatom, a finer k-mesh than the energies' moved an energy of adsorption by up to 0.02 eV (1.2%), a wider cell (where the site was the same) by 0.01 eV (1.1%), and more held layers by 0.04 eV (2.9%), where the percentages are of those energies' mean size.", "method": "Plane-wave PAW DFT in our DFT code. rev-vdW-DF2 made the structures and vibrations, from starts that learned potentials proposed, and r²SCAN+rVV10, optB88-vdW and RPBE are single points on those structures. optB88-vdW is close kin to rev-vdW-DF2, so their agreement shows little, and RPBE has no dispersion, so it binds large fragments too weakly. A star marks what is adsorbed. Each fragment is alone in its cell on a clean face, where a film that grows is crowded and rough. Energies are electronic, with no zero-point energy unless they say so. The slab is Al32Ni32, with its lowest 32 atoms held, in a cell of 0.94 nm² by 22.5 Å, with a dipole correction. Its k-mesh is 2×2 shifted for structures and 3×3 for energies, which are extrapolated from a Gaussian smearing of 0.2 eV. Each energy had a search for lower electronic states. rev-vdW-DF2's also tested for a magnet, and the other methods have spin only where it found one. Wavenumbers are with the slab held still, so by the reduced mass the stretch of a bond to one of its atoms is too low, by up to about half where that atom is much the lighter. Reactants and products are each at their lowest found, and apart, from runs that aren't among those timed here. Free molecules and solids were relaxed in rev-vdW-DF2 too, in cells and meshes of their own, and each method has one cutoff for them and the slab. Atoms count as bonded within 1.22 times the sum of their covalent radii plus 0.1 Å, and hollows of different stacking aren't told apart.", "search": "The learned potential PET-MAD began 18 scans and 40 guesses with the bonds half made, and refined the lowest, which it also tried at 24 other places. Another learned potential climbed from 32 copies of the lowest tops. DFT tried 1 of the lowest paths, and a lower one may exist. Moves between sites and conformers are taken to be faster than the step. One calculator jumped between all these structures, which is the likely cause of any warning on its trajectory's energy.", "known_errors": ["Against 15 barriers of small molecules on Ru, Rh, Ir and NiAl, derived from measurements (three are those of functionals that match molecular beams, one of them RPBE), the mean absolute error was 0.41 eV (46% of the mean size) in rev-vdW-DF2, 0.50 (55%) in r²SCAN+rVV10, 0.35 (39%) in optB88-vdW and 0.16 (18%) in RPBE. On average rev-vdW-DF2 put the 7 from the gas 0.56 eV (77%) too low, the 5 splittings on the surface 0.29 eV (31%) too low and the 3 recombinations 0.28 eV (22%) too high. In rev-vdW-DF2, 29 differences between them of over 0.2 eV (0.87 on average) were 58% off, and 86% had the right sign. So rev-vdW-DF2 missed our pass mark (0.2 eV and 25%, with differences under 50% off and 85% right in sign). RPBE met it. Trends between faces are barely tested. No measured case had a halogen, a precursor or a large ligand, or was on Mo or a silicide.", "In all 26 whole reactions that were checked against tabulated enthalpies (of metal halides, carbonyls and RuO₄), all four methods put the way from the gaseous precursor to the film too far uphill, by a mean 1.6 to 1.9 eV a molecule (47% to 57% of the mean size). Their spread doesn't show this error, and how it's shared among the steps is unknown.", "A random 162 steps were searched again on PET-MAD alone, about three times as hard and from another seed. In rev-vdW-DF2 its top was over 0.1 eV lower (about 14% of a typical barrier) in 24, and that much higher in 11. Only 10 of the lower ones were converged saddles that lead to the products, and those were at most 0.5 eV lower.", "As a test of the program alone, VASP made r²SCAN+rVV10 single points on the same structures for 1099 steps of smaller fragments without spin. Its barriers differed from our DFT code's by a mean 0.004 eV (0.6% of their mean size), and by at most 0.03."], "outcome": "The top is a saddle that was converged on DFT's forces, with a negative curvature along its mode. DFT relaxations from its two sides gave the structures before and after it. Those could stop at 0.05 eV/Å, so either may be a shelf and no true minimum.", "top_above_the_reactants_eV": {"rev-vdW-DF2": 1.04, "r²SCAN+rVV10": 1.04, "optB88-vdW": 1.09, "RPBE": 1.14, "range": "0.10 eV, 9% of their mean size (0.05 eV without RPBE)"}, "top_above_the_free_molecule_eV": {"rev-vdW-DF2": -1.35, "r²SCAN+rVV10": -1.74, "optB88-vdW": -1.26, "RPBE": -0.24, "range": "1.50 eV, 131% of their mean size (0.48 eV without RPBE)", "signs": "agree"}, "reaction_energy_eV": {"rev-vdW-DF2": 0.86, "r²SCAN+rVV10": 0.92, "optB88-vdW": 0.87, "RPBE": 0.86, "range": "0.06 eV, 7% of their mean size (0.06 eV without RPBE)", "signs": "agree"}, "rates": {"about": "By transition-state theory, at kT/h over the highest in free energy of the top and the two sides, with no tunnelling, diffusion or count of equivalent paths. Where two fragments meet, a constant is per site, and is to be multiplied by both coverages. The adsorbate's atoms vibrate harmonically on a rigid slab, with imaginary modes and those under 50 cm⁻¹ raised to that, which understates the entropy of what is loosely bound.", "°C": [200, 300, 400], "forward": {"rev-vdW-DF2_zero_point_change_to_the_top_eV": -0.04, "rev-vdW-DF2_prefactor_over_the_top_at_300_°C_per_s": "4.1e+12", "log10_rate_constant_per_s": {"rev-vdW-DF2": [1.9, 3.8, 5.2], "r²SCAN+rVV10": [1.9, 3.8, 5.2], "optB88-vdW": [1.5, 3.5, 4.8], "RPBE": [0.9, 3.0, 4.5], "range": [1.0, 0.8, 0.7], "range_without_RPBE": [0.4, 0.3, 0.4]}}, "backward": {"rev-vdW-DF2_zero_point_change_to_the_top_eV": 0.01, "rev-vdW-DF2_prefactor_over_the_top_at_300_°C_per_s": "1.4e+12", "log10_rate_constant_per_s": {"rev-vdW-DF2": [10.1, 10.4, 10.7], "r²SCAN+rVV10": [10.7, 10.9, 11.1], "optB88-vdW": [9.7, 10.1, 10.4], "RPBE": [9.1, 9.6, 10.0], "range": [1.6, 1.3, 1.1], "range_without_RPBE": [1.0, 0.8, 0.7]}}, "from_the_gas": {"about": "Of an ideal gas that is trapped at every collision, and then either leaves or takes this step, on 15 sites a nm².", "collisions_per_site_and_s_at_10_Pa": [9400.0, 8600.0, 7900.0], "log10_chance_per_collision": {"rev-vdW-DF2": [0.0, 0.0, 0.0], "r²SCAN+rVV10": [0.0, 0.0, 0.0], "optB88-vdW": [0.0, 0.0, 0.0], "RPBE": [-3.2, -3.5, -3.7], "range": [3.2, 3.5, 3.7], "range_without_RPBE": [0.0, 0.0, 0.0]}}}, "in_rev-vdW-DF2": {"apart": {"AlH2(N(CH3)2)*": "Al to 2 Al and 2 Ni; N to 1 Al; H to 1 Ni", "AlH2*": "Al to 2 Al and 2 Ni; H to 1 Ni", "N(CH3)2*": "N to 2 Al"}, "along_the_path": {"before": {"eV_against_the_top_on_the_structures_mesh": -1.06, "parting_Al1–N6_Å": 1.95, "bonded": "Al to 2 Al and 2 Ni; N to 1 Al; H to 1 Ni"}, "top": {"eV_against_the_top_on_the_structures_mesh": 0.0, "parting_Al1–N6_Å": 2.88, "bonded": "Al to 2 Al and 2 Ni; N to 1 Al; H to 1 Ni"}, "after": {"eV_against_the_top_on_the_structures_mesh": -0.05, "parting_Al1–N6_Å": 3.34, "bonded": "Al to 2 Al and 2 Ni; N to 1 Al and 1 Ni; H to 1 Ni"}}, "at_the_top": {"bonds_to_the_slab_Å": {"Al1–Ni(s)": [2.34, 2.43], "Al1–Al(s)": [2.7, 2.87], "N6–Al(s)": [1.97], "H11–Ni(s)": [1.57]}, "own_bonds_Å": {"C2–N6": 1.47, "N6–C7": 1.47, "Al1–H11": 1.84, "Al1–H12": 1.59}, "bader_charge_e": -0.09, "bader_charges_e": {"Al1": 1.78, "C2": 0.31, "N6": -1.29, "C7": 0.29}, "work_function_eV": {"clean": 4.89, "with_it": 4.33}, "d_band_centre_of_the_bonded_atoms_when_clean_eV": -1.53, "largest_move_of_a_slab_atom_Å": 0.16, "wavenumbers_cm-1": "124i 103 134 154 181 214 250 252 270 307 334 412 432 469 493 893 942 1011 1062 1096 1108 1189 1378 1391 1404 1413 1430 1448 1574 1866 2853 2878 2918 2931 2937 2957", "structure_Å": "Al1 0.00 0.00 1.81; C2 0.99 -2.97 2.69; H3 0.76 -2.41 3.61; H4 1.47 -3.92 2.98; H5 0.02 -3.22 2.21; N6 1.87 -2.20 1.80; C7 3.05 -1.83 2.60; H8 3.58 -2.73 2.96; H9 2.75 -1.23 3.49; H10 3.76 -1.23 2.01; H11 -1.20 -1.37 1.52; H12 0.09 0.09 3.40; Al(s) -1.83 1.18 -0.05; Al(s) 1.61 -1.29 0.08; Ni(s) 0.70 1.11 -0.12; Ni(s) -1.00 -1.23 -0.03"}}, "notes": ["No barrier was sought between the gas and its adsorbed state."], "run_times": ["a search for a fragment's poses with the learned potential PET-MAD (76 atoms): 255 s on 16 vCPUs (AMD EPYC).", "a search for a step's saddles with the learned potential PET-MAD (76 atoms): 848 s on 16 vCPUs (AMD EPYC).", "rev-vdW-DF2 search for a saddle and its ends in our DFT code, with the learned potential PET-MAD choosing the steps (76 atoms): 169 s on 16 vCPUs (AMD EPYC).", "rev-vdW-DF2 relaxation of a slab in our DFT code (64 atoms): 23 s on 16 vCPUs (AMD EPYC).", "rev-vdW-DF2 single point on a slab in our DFT code, with a search for lower electronic states, 3 runs (64 to 76 atoms): 11 to 148 s each on 16 vCPUs (AMD EPYC).", "r²SCAN+rVV10 single point on a slab in our DFT code, with a search for lower electronic states, 2 runs (64 to 76 atoms): 71 to 75 s each on 16 vCPUs (AMD EPYC).", "optB88-vdW single point on a slab in our DFT code, with a search for lower electronic states, 2 runs (64 to 76 atoms): 18 to 25 s each on 16 vCPUs (AMD EPYC).", "RPBE single point on a slab in our DFT code, with a search for lower electronic states, 2 runs (64 to 76 atoms): 17 to 39 s each on 16 vCPUs (AMD EPYC).", "searches for saddles and their ends with a learned potential, and not DFT (76 atoms): 19 s on one shared H100.", "rev-vdW-DF2 force constants of an adsorbate by finite differences in our DFT code, 2 runs (76 atoms): 252 to 307 s each on 16 vCPUs (AMD EPYC)."]}